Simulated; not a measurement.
{"material": "amorphous SiO₂/largely crystalline HfO₂ with an oxide layer of 75% Gd and 25% Ca", "family": "dipole layers between amorphous silica and largely crystalline hafnia", "design": {"dopant": "Gd", "codopant": "Ca", "share": 25}, "added_cations_1e14_per_cm2": {"Ca": 1.81, "Gd": 5.44}, "method": "Learned potentials made this structure. NEP89 quenched the two films, and PET-MAD relaxed them, and then, with every mass set to 25 u, melted the middle of the stack at 5000 K, held it at 3200 K for 4.5 ps, cooled it to 1400 K in 9 ps and then to 100 K, and relaxed it. r²SCAN in VASP at 420 eV (PAW, Γ point, dipole correction) then relaxed it for up to 12 steps, towards 0.12 eV/Å. Atoms tagged 0 stayed where the potentials put them, and those tagged 2 moved as one body. A threshold shift is the vacuum step of a blank, which is the same stack with a layer of HfO₂, less this stack's. The learned potential is poor for open 4f shells, so it melted Y in place of Gd, and only the DFT relaxation tells the two apart. There Gd is trivalent, with its 4f electrons held in the core, so their levels are left out of the gap. Our DFT code has no PAW file of Eu, Gd or Yb with 4f in the core, so VASP calculated these cells. The undoped ones are our DFT code's.", "check_against_measurements": "This method missed its check: for six elements, differences between mean shifts were 0.32 V off, where 0.25 was allowed and predicting no change gives 0.44. That supports a large change's direction, and not its size. The other quantities are unchecked. No measured shift was compared for Ca. Measured with Gd alone, in other stacks: about −0.35 V from a cap of unknown dose, though +0.11 V without the gate's silicon overlayer (Caraveo-Frescas et al., Applied Physics Letters, 2012).", "limits": "There is no silicon channel, gate metal or fixed charge, and the layer was put at the interface by hand. The potentials have no explicit long-range electrostatics. PET-MAD's energies favour large dipoles more than r²SCAN's do, so it probably exaggerates differences between layers. The slab's free faces can set its gap. The melt's height is fixed by an assumed volume for each oxide, which the added thickness mostly repeats.", "note": "This is one small glass. Its step scatters from glass to glass by 0.6 to 1.2 V, depending on the layer, so only the mean of many is a prediction. A state's shares are of its weight inside VASP's PAW spheres, and another division would give other shares.", "zero_of_the_shifts": "The blank only adds HfO₂ to HfO₂, which should shift nothing, yet its vacuum step lies 0.26 ± 0.05 V from that of the stack with no layer, for an unknown cause. So the zero of these shifts is unsure by about that much, and those from the blank were mostly more negative than the measured ones.", "threshold_shift_of_all_cells_V": {"mean": -0.67, "standard_error": 0.079, "cells": 127, "mean_from_the_stack_with_no_layer": -0.409}, "r2SCAN": {"vacuum_step_hafnia_less_silica_eV": 0.46, "slab_gap_eV": 3.155, "highest_filled_state_shares": {"O": 0.92, "Si": 0.0, "Hf": 0.08, "Gd": 0.01, "Ca": 0.0}, "lowest_empty_state_shares": {"O": 0.26, "Si": 0.06, "Hf": 0.05, "Gd": 0.62, "Ca": 0.01}, "threshold_shift_V": -1.208, "largest_force_left_eV_per_angstrom": 0.249, "dopants": {"Ca": {"effective_coordination_number": 4.89, "oxygen_bond_angstrom": 2.334, "share_of_its_oxygens_on_Si": 0.44, "share_of_its_oxygens_on_Hf": 0.67}, "Gd": {"effective_coordination_number": 5.1, "oxygen_bond_angstrom": 2.26, "share_of_its_oxygens_on_Si": 0.65, "share_of_its_oxygens_on_Hf": 0.5}}, "Si_O_Si_bridges": 40, "oxygens_on_one_Si": 16, "O_O_bonds": 0}, "structure_from_the_learned_potentials": {"cell_angstrom": [10.5, 10.5, 29.0], "elements": "O Si Si O Si Si O O O O O O O O Si Si O Si O O Si O Si O O O O O O O O O Si Si Si Si O Si O O O O O O O O O Si Si Si O O Si O Si Si Si O O Si O Si O O O O O O O O Si O O O O Hf O Hf Hf O O Hf O O Hf O O O O O O O O O Hf O O O O Hf Hf O Hf Hf Hf O O Hf O Hf O O Hf Hf Hf O Hf O Hf Hf O Hf O O O O O O O O O O O O Hf O O Hf O O Hf Hf O O O O Gd Gd Gd O Gd Gd O O O Ca O O Ca O O Gd O", "tags": "0011110101001001111010101000011110000011100111111000010001011110000010012121122121112112222211121212122112222122222112121111111221211112222112121111111111111111111", "positions_angstrom": [[3.792, 8.636, 7.706], [7.759, 6.128, 5.973], [9.94, 1.249, 9.577], [2.48, 8.83, 12.387], [0.228, 8.66, 9.05], [1.55, 7.709, 11.6], [2.529, 9.743, 5.777], [4.319, 5.426, 9.986], [0.84, 8.974, 7.58], [9.682, 7.416, 8.984], [9.82, 1.981, 8.108], [0.315, 0.647, 6.088], [2.908, 1.018, 10.517], [5.934, 2.507, 5.682], [5.158, 8.145, 8.447], [7.203, 9.532, 13.854], [9.762, 1.902, 13.252], [3.163, 1.54, 8.915], [6.219, 2.499, 10.2], [5.305, 6.587, 8.065], [2.049, 9.444, 13.915], [7.894, 6.068, 7.584], [5.847, 2.417, 11.82], [7.062, 10.428, 5.636], [8.75, 1.403, 10.693], [6.581, 5.103, 5.524], [7.075, 1.338, 7.834], [5.059, 8.904, 5.399], [7.426, 7.683, 5.564], [4.872, 8.075, 10.074], [1.451, 8.269, 10.063], [5.982, 10.446, 10.09], [8.575, 1.329, 12.324], [0.003, 4.905, 6.111], [1.467, 10.311, 6.861], [2.9, 5.617, 5.906], [6.392, 8.9, 7.704], [5.436, 4.038, 5.99], [2.099, 3.512, 11.946], [6.801, 6.325, 10.613], [9.154, 4.977, 9.915], [0.161, 3.307, 5.958], [8.515, 2.015, 5.785], [10.181, 0.81, 15.786], [2.256, 6.241, 11.737], [0.537, 2.136, 10.411], [2.73, 3.065, 9.336], [0.342, 1.348, 14.382], [6.088, 1.218, 9.141], [7.073, 1.446, 6.216], [10.377, 5.223, 7.71], [4.625, 1.343, 8.414], [3.629, 8.592, 6.07], [7.356, 2.408, 12.539], [6.535, 8.962, 6.065], [9.963, 1.967, 6.488], [4.356, 5.309, 8.329], [3.426, 10.065, 14.477], [9.2, 5.596, 5.39], [2.073, 2.474, 10.75], [4.879, 6.712, 12.358], [5.253, 6.589, 10.78], [10.155, 10.142, 9.492], [1.372, 5.433, 5.438], [4.016, 4.548, 5.319], [2.956, 5.472, 7.531], [5.168, 4.098, 7.605], [2.117, 0.875, 7.935], [1.44, 2.41, 14.906], [3.246, 7.139, 5.498], [9.157, 5.873, 8.563], [8.12, 10.359, 12.796], [4.238, 7.48, 23.681], [7.05, 6.336, 15.947], [0.741, 10.295, 23.637], [9.524, 10.275, 19.52], [8.942, 9.337, 17.813], [0.74, 3.675, 22.146], [4.241, 8.926, 22.159], [5.61, 4.217, 17.827], [5.992, 5.09, 21.665], [2.478, 10.173, 19.414], [4.26, 8.928, 19.941], [5.484, 3.955, 12.134], [4.24, 3.674, 22.149], [0.718, 9.224, 20.035], [4.052, 1.013, 19.553], [5.992, 10.34, 21.675], [0.74, 5.04, 23.622], [7.738, 10.294, 23.636], [7.742, 5.041, 23.622], [2.49, 5.089, 21.666], [8.34, 5.6, 18.535], [9.769, 7.127, 16.478], [2.538, 4.652, 19.471], [7.738, 2.236, 23.677], [9.218, 5.039, 12.82], [7.738, 7.481, 23.68], [3.168, 6.291, 18.628], [5.989, 6.336, 23.252], [1.463, 2.142, 16.948], [4.238, 2.234, 23.68], [0.74, 8.928, 22.162], [4.324, 7.821, 18.052], [4.666, 2.357, 18.11], [2.491, 2.56, 21.864], [9.49, 7.814, 21.87], [7.74, 8.928, 22.16], [9.489, 10.34, 21.68], [6.307, 5.097, 19.49], [5.989, 7.813, 21.869], [2.489, 10.341, 21.677], [9.489, 6.335, 23.252], [9.488, 1.093, 23.261], [2.49, 6.336, 23.252], [2.823, 3.328, 17.97], [5.875, 10.33, 19.589], [0.74, 2.237, 23.676], [9.345, 3.687, 18.698], [5.989, 1.089, 23.258], [8.206, 3.236, 16.924], [8.139, 7.233, 17.449], [4.887, 1.346, 12.431], [6.89, 10.385, 15.202], [1.073, 0.664, 18.338], [4.736, 8.052, 15.924], [7.661, 3.754, 20.052], [9.489, 2.561, 21.866], [4.244, 10.292, 23.634], [6.464, 1.462, 18.703], [4.241, 5.04, 23.622], [5.718, 1.94, 16.223], [6.118, 6.984, 18.682], [9.146, 1.606, 18.882], [5.776, 7.143, 14.558], [9.491, 5.089, 21.664], [5.988, 2.561, 21.865], [7.739, 3.676, 22.147], [2.49, 7.815, 21.869], [4.38, 3.926, 20.012], [4.801, 10.482, 15.913], [2.49, 1.091, 23.259], [2.669, 8.978, 17.825], [0.74, 7.481, 23.68], [0.671, 3.953, 19.949], [1.048, 0.162, 13.515], [7.961, 1.12, 16.939], [0.307, 5.108, 11.492], [4.531, 9.892, 11.657], [7.761, 8.051, 14.175], [7.637, 4.611, 11.473], [6.519, 4.11, 15.938], [7.698, 9.454, 20.058], [5.511, 9.674, 17.67], [4.962, 5.299, 14.619], [0.573, 8.978, 16.804], [5.737, 9.08, 13.285], [0.282, 3.609, 17.338], [9.767, 6.972, 14.246], [0.079, 7.326, 12.102], [1.266, 8.333, 14.734], [3.707, 4.913, 12.858], [3.448, 1.115, 16.881]]}, "structure_after_r2SCAN": {"cell_angstrom": [10.5, 10.5, 29.0], "elements": "O Si Si O Si Si O O O O O O O O Si Si O Si O O Si O Si O O O O O O O O O Si Si Si Si O Si O O O O O O O O O Si Si Si O O Si O Si Si Si O O Si O Si O O O O O O O O Si O O O O Hf O Hf Hf O O Hf O O Hf O O O O O O O O O Hf O O O O Hf Hf O Hf Hf Hf O O Hf O Hf O O Hf Hf Hf O Hf O Hf Hf O Hf O O O O O O O O O O O O Hf O O Hf O O Hf Hf O O O O Gd Gd Gd O Gd Gd O O O Ca O O Ca O O Gd O", "tags": "0011110101001001111010101000011110000011100111111000010001011110000010012121122121112112222211121212122112222122222112121111111221211112222112121111111111111111111", "positions_angstrom": [[3.792, 8.636, 7.706], [7.759, 6.128, 5.973], [9.893, 1.228, 9.554], [2.32, 8.734, 12.258], [0.177, 8.643, 9.021], [1.428, 7.572, 11.514], [2.529, 9.743, 5.777], [4.297, 5.412, 9.971], [0.84, 8.974, 7.58], [9.599, 7.439, 8.923], [9.82, 1.981, 8.108], [0.315, 0.647, 6.088], [2.835, 0.944, 10.471], [5.934, 2.507, 5.682], [5.158, 8.145, 8.447], [7.174, 9.542, 13.688], [9.711, 1.98, 13.037], [3.162, 1.53, 8.914], [6.145, 2.53, 10.185], [5.305, 6.587, 8.065], [1.93, 9.477, 13.717], [7.894, 6.068, 7.584], [5.741, 2.405, 11.808], [7.062, 10.428, 5.636], [8.635, 1.447, 10.571], [6.581, 5.103, 5.524], [7.075, 1.338, 7.834], [5.059, 8.904, 5.399], [7.426, 7.683, 5.564], [4.81, 8.077, 10.051], [1.382, 8.152, 9.987], [5.943, 10.455, 10.105], [8.499, 1.327, 12.206], [0.003, 4.905, 6.111], [1.467, 10.311, 6.861], [2.9, 5.617, 5.906], [6.392, 8.9, 7.704], [5.436, 4.038, 5.99], [2.047, 3.386, 11.971], [6.73, 6.382, 10.656], [9.123, 4.962, 9.893], [0.161, 3.307, 5.958], [8.515, 2.015, 5.785], [10.185, 0.873, 15.537], [2.145, 6.118, 11.67], [0.48, 2.098, 10.403], [2.706, 3.035, 9.366], [0.32, 1.435, 14.142], [6.083, 1.215, 9.151], [7.073, 1.446, 6.216], [10.377, 5.223, 7.71], [4.625, 1.343, 8.414], [3.629, 8.592, 6.07], [7.242, 2.325, 12.513], [6.535, 8.962, 6.065], [9.963, 1.967, 6.488], [4.356, 5.309, 8.329], [3.376, 10.053, 14.15], [9.2, 5.596, 5.39], [2.02, 2.392, 10.754], [4.727, 6.718, 12.329], [5.168, 6.607, 10.782], [10.116, 10.123, 9.485], [1.372, 5.433, 5.438], [4.016, 4.548, 5.319], [2.956, 5.472, 7.531], [5.168, 4.098, 7.605], [2.117, 0.875, 7.935], [1.37, 2.549, 14.647], [3.246, 7.139, 5.498], [9.157, 5.873, 8.563], [8.156, 10.326, 12.65], [4.064, 7.551, 23.353], [6.976, 6.388, 15.752], [0.566, 10.365, 23.308], [9.374, 10.361, 19.25], [8.758, 9.474, 17.526], [0.566, 3.745, 21.818], [4.066, 8.997, 21.831], [5.489, 4.264, 17.544], [5.818, 5.16, 21.337], [2.326, 10.255, 19.142], [4.103, 9.005, 19.634], [5.405, 3.941, 12.165], [4.065, 3.744, 21.821], [0.553, 9.286, 19.709], [3.893, 1.081, 19.23], [5.818, 10.41, 21.347], [0.565, 5.11, 23.294], [7.563, 10.364, 23.308], [7.568, 5.111, 23.294], [2.316, 5.159, 21.338], [8.172, 5.692, 18.333], [9.656, 7.188, 16.396], [2.38, 4.734, 19.167], [7.563, 2.307, 23.349], [9.026, 4.983, 12.831], [7.563, 7.551, 23.352], [3.001, 6.365, 18.309], [5.815, 6.406, 22.924], [1.32, 2.231, 16.701], [4.064, 2.305, 23.352], [0.566, 8.998, 21.834], [4.151, 7.897, 17.778], [4.511, 2.443, 17.823], [2.316, 2.63, 21.536], [9.316, 7.884, 21.542], [7.566, 8.998, 21.832], [9.314, 10.41, 21.352], [6.149, 5.168, 19.198], [5.815, 7.884, 21.541], [2.315, 10.411, 21.349], [9.315, 6.405, 22.924], [9.314, 1.163, 22.933], [2.315, 6.406, 22.924], [2.683, 3.414, 17.674], [5.715, 10.41, 19.294], [0.566, 2.307, 23.348], [9.2, 3.759, 18.475], [5.815, 1.159, 22.93], [8.109, 3.295, 16.722], [7.977, 7.325, 17.272], [4.732, 1.363, 12.372], [6.767, 10.475, 14.943], [0.939, 0.764, 18.091], [4.605, 8.117, 15.69], [7.472, 3.805, 19.739], [9.314, 2.632, 21.538], [4.069, 10.363, 23.305], [6.299, 1.546, 18.432], [4.066, 5.11, 23.294], [5.582, 2.0, 15.952], [5.944, 7.057, 18.379], [9.02, 1.691, 18.662], [5.684, 7.188, 14.405], [9.316, 5.159, 21.336], [5.814, 2.631, 21.537], [7.564, 3.746, 21.819], [2.316, 7.885, 21.541], [4.211, 4.008, 19.695], [4.675, 10.578, 15.66], [2.315, 1.161, 22.931], [2.542, 9.082, 17.54], [0.566, 7.551, 23.352], [0.526, 4.019, 19.645], [1.028, 0.258, 13.253], [7.811, 1.157, 16.727], [0.203, 4.905, 11.555], [4.345, 9.86, 11.654], [7.73, 8.097, 14.098], [7.519, 4.576, 11.388], [6.455, 4.142, 15.662], [7.53, 9.513, 19.736], [5.363, 9.763, 17.381], [4.802, 5.393, 14.582], [0.421, 9.078, 16.634], [5.748, 9.036, 13.079], [0.125, 3.665, 17.079], [9.654, 6.956, 14.189], [-0.042, 7.175, 12.008], [1.094, 8.44, 14.572], [3.574, 4.861, 12.898], [3.304, 1.197, 16.557]]}, "run_times": ["melt and quench of 2 cells with the learned potential PET-MAD, 64 runs (163 atoms): 2,271 to 5,568 s each on 4 vCPUs (AMD EPYC, Intel Xeon).", "r²SCAN relaxation in VASP, 127 runs (163 atoms): 936 to 10,244 s each on 16 vCPUs (AMD EPYC, Intel Xeon).", "HSE06 single point in VASP, 4 runs (163 atoms): 1,462 to 2,427 s each on 16 vCPUs (AMD EPYC, Intel Xeon)."]}